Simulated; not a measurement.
{"molecule": "TiF3(NMe2)", "what": "The cross section and rate for the ionisation of (dimethylamido)trifluorotitanium by electrons, with its polarisability, in the gas", "formula": "C2H6F3NTi", "ligands": {"NMe2": "dimethylamido"}, "about": "Each species is calculated as one molecule in vacuum, in its lowest form found. Molecules are chosen to fill series, and some have never been made.", "series": ["The ions of MF3(NMe2), in the gas", "The ions of Ti(NMe2)X3, in the gas", "The ions of TiF3X, in the gas", "The ions of TiFₙ(NMe2), in the gas", "The ions of TiF₄₋ₙ(NMe2)ₙ, in the gas"], "method": {"structure": "The lowest form found of the neutral, a singlet, from starts that the learned potential OrbMol-v2 proposed. It was relaxed in ωB97X-D3(BJ), in PySCF.", "cross_section": "The binary-encounter-Bethe (BEB) model of Kim and Rudd (Phys. Rev. A 50, 3954), a formula with no fitted constant, on the binding and kinetic energies of Hartree–Fock orbitals from PySCF 2.15.1. Those are in def2-TZVP. The level with the largest share (99%) of the orbital that ωB97X-D3(BJ)'s ion lacks is moved to ωB97M-V's vertical ionisation energy, as is any that lies above that, and the others keep Hartree–Fock's energies, which are often too deep. The rates depend strongly on those levels, so they're rougher than the peak. It's the total over all the ions that a collision gives, but leaves out excitation followed by autoionisation. Orbitals of like energies are listed together. Atoms beyond Ne have that basis uncontracted, and SBKJC core potentials, after Huo and Kim (Chem. Phys. Lett. 319, 576). Ionisation from those cores is left out.", "on_G₀W₀'s_levels": "The same sum, on ωB97X-D3(BJ)'s orbitals in that basis, with their binding energies from PySCF's G₀W₀ (density-fitted, by analytic continuation), and with no level moved. Each estimates a band of the photoelectron spectrum, without spin–orbit coupling, though beyond about 20 eV a real band often breaks up into satellites. Levels that DFT puts deeper than 40 eV only keep DFT's energies, and are marked so. A level's make-up is Löwdin's, in the free atoms' orbitals.", "dipole_and_polarisability": "ωB97M-V without its VV10 term, in PySCF, with all electrons in x2c-TZVPPall and diffuse functions. The polarisability is the electronic part alone, from the dipole in small static fields."}, "checks_against_measurements": ["On 1 measured peak cross section of a transition metal's compound, BEB on Hartree–Fock's levels is off by 0.30 Å² (2.0%), but that is too few to judge. BEB on G₀W₀'s levels is off by 9.7%.", "The rates, and the cross sections away from the peak, aren't checked.", "On 23 measured first photoelectron bands of transition metals' compounds (mostly closed shells), G₀W₀ is off by a mean of 0.25 eV (2.6%) and at most 0.7 eV, which passes the limit of 5% that was set beforehand. Their deeper levels aren't checked.", "On 16 measured polarisabilities (of hydrides, halides, three metallocenes and OsO4), ωB97M-V is off by a mean of 0.31 Å³ (3.6%), which passes the limit of 6% that was set beforehand, as do its trends. It had no case like this one, so this counts as unchecked."], "vertical_ionisation_energy_eV": {"ωB97M-V": 9.44, "PBE0-D3(BJ)": 9.33, "r²SCAN-D4": 9.18, "B2GP-PLYP-D3(BJ)": 9.53, "CCSD(T)": 9.62}, "Hartree–Fock_orbitals_[binding_eV,kinetic_eV,electrons]": [[10.7, 44.7, 2, "moved to the ionisation energy"], [13.7, 46.0, 2], [14.9, 33.5, 2], [15.5, 27.7, 2], [16.9, 57.2, 2], [16.9, 84.0, 2], [17.1, 72.3, 2], [17.4, 67.5, 2], [17.6, 80.0, 2], [17.8, 56.4, 4], [18.0, 63.4, 4], [18.2, 70.3, 2], [18.5, 82.3, 4], [23.3, 41.2, 2], [26.8, 37.1, 2], [33.1, 48.5, 2], [41.9, 107.6, 6], [54.4, 66.2, 6], [84.6, 37.7, 2], [306.9, 436.0, 4], [423.9, 601.9, 2], [715.1, 1013.4, 6]], "BEB_cross_section_Å²": {"10 eV": 0.0675, "12 eV": 0.321, "15 eV": 0.734, "20 eV": 2.45, "30 eV": 6.4, "50 eV": 10.4, "70 eV": 11.9, "100 eV": 12.4, "200 eV": 10.8, "500 eV": 6.87, "1000 eV": 4.31}, "its_peak": {"eV": 98, "Å²": 12.4}, "BEB_rate_coefficient_for_Maxwellian_electrons_m³_per_s": {"kT = 2 eV": {"value": 1.6e-16, "with_the_methods'_highest_and_lowest_ionisation_energies": [1.5e-16, 1.9e-16]}, "kT = 3 eV": {"value": 1.3e-15, "with_the_methods'_highest_and_lowest_ionisation_energies": [1.2e-15, 1.4e-15]}, "kT = 5 eV": {"value": 9.8e-15, "with_the_methods'_highest_and_lowest_ionisation_energies": [9.5e-15, 1e-14]}, "kT = 10 eV": {"value": 6.2e-14, "with_the_methods'_highest_and_lowest_ionisation_energies": [6.2e-14, 6.4e-14]}}, "on_G₀W₀'s_levels": {"G₀W₀_levels_[binding_eV,kinetic_eV,electrons,make-up]": [[9.8, 49.7, 2, "59% N 2p"], [12.5, 50.8, 2, "38% N 2p, 22% C 2p"], [14.0, 38.6, 2, "49% C 2p, 31% H 1s"], [14.3, 86.7, 2, "99% F 2p"], [14.6, 64.6, 2, "62% F 2p, 21% C 2p"], [14.7, 47.8, 2, "39% C 2p, 34% F 2p"], [14.7, 78.5, 2, "85% F 2p"], [15.1, 80.0, 6, "86% F 2p"], [15.6, 84.0, 4, "84% F 2p"], [15.9, 84.1, 2, "79% F 2p"], [16.2, 42.6, 2, "39% C 2p, 24% N 2p"], [16.4, 29.8, 2, "47% C 2p, 22% H 1s"], [16.7, 32.4, 2, "45% C 2p, 22% N 2p"], [20.8, 42.4, 2, "32% H 1s, 24% C 2s"], [23.8, 38.4, 2, "47% C 2s, 30% H 1s"], [28.2, 49.1, 2, "44% N 2s, 26% C 2s"], [35.5, 109.3, 6, "90% F 2s"], [46.4, 64.9, 6, "95% Ti 3p", "DFT's"], [71.5, 37.0, 2, "97% Ti 3s", "DFT's"], [280.9, 435.5, 4, "99% C 1s", "DFT's"], [392.8, 601.4, 2, "100% N 1s", "DFT's"], [673.4, 1012.9, 6, "100% F 1s", "DFT's"]], "BEB_cross_section_Å²": {"10 eV": 0.025, "12 eV": 0.242, "15 eV": 0.799, "20 eV": 3.54, "30 eV": 8.15, "50 eV": 12.6, "70 eV": 14.2, "100 eV": 14.6, "200 eV": 12.6, "500 eV": 7.91, "1000 eV": 4.94}, "its_peak": {"eV": 94, "Å²": 14.6}, "BEB_rate_coefficient_for_Maxwellian_electrons_m³_per_s": {"kT = 2 eV": 1.6e-16, "kT = 3 eV": 1.6e-15, "kT = 5 eV": 1.3e-14, "kT = 10 eV": 7.9e-14}, "agreement": "Its first level, at 9.75 eV, is 3% above ωB97M-V's vertical ionisation energy. Its peak is 18% above that on Hartree–Fock's levels, and its rate at kT = 3 eV is 20% above theirs."}, "in_ωB97M-V": {"dipole_moment_D": 3.53, "mean_polarisability_Å³": 10.3}, "atoms_in_ωB97X-D3(BJ)_Å": "Ti 0.000 0.000 0.000; F 1.624 -0.298 -0.649; F -0.295 1.701 0.355; F -0.201 -1.047 1.418; C -2.266 0.288 -1.891; N -1.228 -0.506 -1.263; C -1.148 -1.893 -1.694; H -3.264 -0.144 -1.692; H -2.248 1.315 -1.499; H -2.120 0.331 -2.986; H -0.937 -1.960 -2.776; H -0.337 -2.418 -1.162; H -2.090 -2.428 -1.480", "run_times": ["ωB97X-D3(BJ) relaxations of a neutral species, with its vibrations, and its single points in four functionals and with spin–orbit coupling, and its ions at that structure, its Hartree–Fock orbitals and its dipole in small fields, in PySCF (13 atoms): 528 s on 8 vCPUs (Intel Xeon).", "ωB97X-D3(BJ) single points of a neutral and its cation, with the neutral's Hartree–Fock orbitals and G0W0 levels, in PySCF (13 atoms): 186 s on 4 vCPUs (Intel Xeon)."]}